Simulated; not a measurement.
{"formula": "NiAu2Sn4", "space_group": "R-3m", "property": "Mössbauer parameters", "of": {"nucleus": "197Au"}, "method": {"name": "r²SCAN", "program": "dft", "known_error": "Those of linear gold(I) were 11 to 38% too small, and those of square-planar gold(III) up to 1.9 mm/s off, most of all where the measured one is near zero."}, "notes": ["Spin–orbit coupling is left out, which can move the gradients at and beside Au and Sn. In our tests it moved some heavy elements' by next to nothing, and Bi's in Bi₂Se₃ by over half.", "The line was fitted to shifts from −1.47 to +2.45 mm/s, so one outside that range may be further off.", "The remaining notes are on the crystal's structure and ground state.", "r²SCAN puts grey tin, the reference for Sn, about 0.1 eV per atom too far below white tin, the metal (against the real difference in Mehl et al., arXiv:2010.07168). So a metal's formation energy can be about 0.1 eV too high for each Sn atom, as our fit to measured intermetallics also finds, with a wide scatter. That changes its energy above the hull only where elemental Sn is a competing phase."], "structure": {"cell": {"a": 4.374, "c": 27.853}, "sites": [["Ni", "3a", 0, 0, 0], ["Au", "6c", 0, 0, 0.0928], ["Sn", "6c", 0, 0, 0.2003], ["Sn", "6c", 0, 0, 0.3697]], "relaxed_in": "r²SCAN", "starting_structure": "a calculated one from the Alexandria database"}, "values": {"sites": {"Au": {"isomer_shift_mm_per_s": null, "quadrupole_splitting_mm_per_s": -0.86, "Vzz_1e21_V_per_m2": -8.07, "asymmetry": 0.03, "Vzz_axis": "along c (towards a neighbouring Ni)"}}}, "ground_state": {"method": "r²SCAN", "program": "dft", "energy_above_hull_meV_per_atom": 61, "magnetic_order": "none"}, "notes_on_the_results": {"notes": ["The parameters are for atoms at rest. Velocities are for the γ ray of 77.3 keV. The splitting has the sign of eQVzz, for the ground level's tabulated quadrupole moment Q of +547 mb (Stone, IAEA, INDC(NDS)-0833, 2021).", "At Au the isomer shift comes out as +3.13 mm/s.", "By Löwdin's projections in the DFT code, Au's d orbitals hold 9.59 electrons, and dxy + dx²−y² − (dxz + dyz)/2 − dz² is +0.02, with z along the axis of Vzz. These counts move charge from anions to cations, so they compare only between sites with like neighbours, and to about 0.03 electron. A positive imbalance makes Vzz more positive, but uneven p orbitals, which aren't counted, often outweigh it.", "The isomer shift is against a source in Pt, from the density at the nucleus by a straight line that is fitted to the measured shifts of 12 sites. It misses those by nearly a fifth of their range, so the shift isn't given as a value.", "The remaining notes are on the crystal's structure and ground state.", "The crystal's relaxation began in space group C2/m with 7 atoms in the primitive cell, and ended within 0.03 Å of the higher symmetry of space group R-3m.", "Another structure of this formula, one from Alexandria in space group C2/m, lies 53 meV per atom below the crystal."]}, "run_times": {"this_property": ["r²SCAN single point with electric field gradients (7 atoms, 2,888 k-points): 33 s on 16 vCPUs (Intel Xeon).", "r²SCAN single point with electric field gradients on a coarser k-mesh as a check (7 atoms, 1,200 k-points): 2.2 min on 4 vCPUs (Intel Xeon).", "r²SCAN single point (7 atoms, 576 k-points): 13 s on 16 vCPUs (AMD EPYC).", "Together these used 21 vCPU-minutes."]}}